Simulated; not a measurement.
{"formula": "MnCrO4", "space_group": "Cmcm", "property": "electronic permittivity and Born charges", "method": {"name": "HSE06 perturbation theory, with the ions held, on the structure from r²SCAN+U (U = 1.7 eV on Mn and 1 eV on Cr), in its magnetic order", "program": "dft", "known_error": "In our tests of HSE06 on 15 magnetic insulators, beside four in which it gave no value or didn't finish, the electronic permittivity was typically 6% from the measured one, and no crystal's mean error was much over 10%, except in two compounds of Eu, whose values were 20 and 51% too high."}, "notes": ["The indices and the reflectance, at normal incidence, hold well below the gap and above the vibrations, and the polarisability is by Clausius and Mossotti's relation. A single permittivity is a mean over directions, and the single index and the reflectance follow from the mean electronic permittivity. The principal indices are listed lowest first, and the birefringence is their spread.", "Tensors have x along a and y in the plane of a and b, and a Born tensor is that of the atom at its site's listed position, with a row for each direction of the field. An element's sites are numbered in the structure's order.", "The structure's stability wasn't tested in HSE06.", "The remaining notes are on the crystal's structure and ground state.", "A real form can lie above another if it is made at high pressure or temperature. DFT can also misrank two forms, as r²SCAN puts rutile above anatase, and hcp Co above bcc.", "In our tests on oxides, the gap in r²SCAN with a U missed measured ones by 0.5 eV on average, and was about as often too wide as too narrow.", "r²SCAN+U can choose the wrong magnetic order, or give one to a crystal that really has none."], "caution": "Some of these results are doubtful; see the notes after them.", "values": {"electronic_permittivity": 5.13, "refractive_index": 2.26, "principal_refractive_indices": [2.107, 2.296, 2.382], "birefringence": 0.275, "reflectance_below_the_gap": 0.15, "electronic_polarisability_Å3_per_formula_unit": 10.5, "electronic_permittivity_tensor": [[5.68, 0, 0], [0, 5.27, 0], [0, 0, 4.44]], "born_charges_e": [{"site": "Mn", "mean": 2.69, "tensor": [[3.05, 0, 0], [0, 2.66, -1.0], [0, 0.55, 2.37]]}, {"site": "Cr", "mean": 3.63, "tensor": [[4.06, 0, 0], [0, 3.65, 0], [0, 0, 3.17]]}, {"site": "O1", "mean": -1.33, "tensor": [[-0.47, 0, 0], [0, -1.72, -1.02], [0, -1.29, -1.79]]}, {"site": "O2", "mean": -1.83, "tensor": [[-3.08, -1.41, 0], [-1.36, -1.43, 0], [0, 0, -0.98]]}]}, "structure": {"cell": {"a": 5.571, "b": 8.365, "c": 6.519}, "sites": [["Mn", "4a", 0, 0, 0], ["Cr", "4c", 0, 0.3584, 0.25], ["O", "8f", 0, 0.2456, 0.0475], ["O", "8g", 0.2502, 0.4713, 0.25]], "relaxed_in": "r²SCAN+U (U = 1.7 eV on Mn and 1 eV on Cr)", "starting_structure": "a measured one from the Crystallography Open Database"}, "ground_state": {"method": "r²SCAN+U", "program": "dft", "energy_above_hull_meV_per_atom": 68, "magnetic_order": "ferromagnetic"}, "notes_on_the_results": {"notes": ["Where the gap without exact exchange is narrow or closed, as it is here, HSE06's electronic permittivity can be far off.", "The remaining notes are on the crystal's structure and ground state.", "Another structure of this formula, one built by analogy with a form of MnMoO₄, in space group P2/c, lies 22 meV per atom below the crystal.", "The gap depends on the magnetic order: on the k-points of the final runs in r²SCAN+U, an order with opposed spins at +1.7 meV per Mn has a gap about 0.9 eV wider than the given order's."]}, "run_times": {"this_property": ["HSE06 single point (12 atoms, 48 k-points, spin-polarised): 30 s on 16 vCPUs (AMD EPYC).", "HSE06 DFPT permittivity and Born charges with their ground state (12 atoms, 48 k-points, 192-point k-mesh for the field's response in a reduced basis, 960-point k-mesh for the sum of the electric susceptibility, 18-point k-mesh for the exact exchange in that response, spin-polarised): 44 min on 32 vCPUs (AMD EPYC).", "Together these used 23 vCPU-hours."]}}